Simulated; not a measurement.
{"formula": "Zr2Pt2GaSb", "space_group": "I-42d", "property": "point defect", "of": {"defect": "N on Sb's site"}, "method": {"name": "DD-RSH-CAM supercell at one k-point, with the atoms held where r²SCAN left them after a search in PBEsol, and corrected for its size", "program": "VASP 6.6.1, with our DFT code for the band gap and the permittivities, and pydefect 0.10.1 for the correction"}, "notes": ["The remaining notes are on the crystal's structure and ground state.", "In an intermetallic compound, boride, carbide or silicide of a transition metal, the gap in r²SCAN can be too wide as well as too narrow.", "With spin–orbit coupling a gap in r²SCAN is usually too narrow, so it needn't be nearer the real one than the gap without."], "caution": "Some of these results are doubtful; see the notes after them.", "structure": {"cell": {"a": 6.292, "c": 12.567}, "sites": [["Zr", "8c", 0, 0, 0.2446], ["Pt", "8d", 0.2443, 0.25, 0.125], ["Ga", "4a", 0, 0, 0], ["Sb", "4b", 0, 0, 0.5]], "relaxed_in": "r²SCAN", "starting_structure": "a calculated one from the Open Quantum Materials Database"}, "values": {"host_band_gap_eV": 1.22, "stable_charges": null, "transition_levels": [{"charges": "+1/0", "above_valence_band_eV": null, "below_conduction_band_eV": null}, {"charges": "0/-1", "above_valence_band_eV": 0.7, "below_conduction_band_eV": 0.52}, {"charges": "-1/-2", "above_valence_band_eV": 0.98, "below_conduction_band_eV": 0.24}, {"charges": "-2/-3", "above_valence_band_eV": 1.06, "below_conduction_band_eV": 0.16}, {"charges": "-3/-4", "above_valence_band_eV": 1.2, "below_conduction_band_eV": 0.02}]}, "ground_state": {"method": "r²SCAN", "program": "our DFT code", "energy_above_hull_meV_per_atom": 0, "magnetic_order": "none"}, "notes_on_the_results": {"notes": ["Charges from +2 to −4 were calculated, in a supercell of 60 atoms whose images lie 11.8 Å apart. There, at one mean-value k-point, away from Γ, VASP relaxed 34 defect structures with PBEsol, and then, with r²SCAN, the best at each charge that the defect held. A relaxation stops, often at its first step in the second functional, once it is predicted to gain under 4 meV more in the first or 8 meV in the second, and that gain is counted. One that runs out of steps may have up to 50 meV left. The size correction (after Kumagai and Oba) uses a static permittivity of 20.", "VASP then ran DD-RSH-CAM on six of the defect's structures and on the perfect cell, with the atoms held. Those are the states that were stable in r²SCAN or might become so, and the hybrid hasn't tested any other charge. The valence-band top is the perfect cell's highest level, moved by r²SCAN's step from its k-point to the true top, and the gap of 1.2 eV is DD-RSH-CAM's by our DFT code. These values leave out spin–orbit coupling, which narrows the ground state's gap by 0.13 eV. DD-RSH-CAM's share of exact exchange falls from 100% at short range to 6% at long range, which is the inverse of the crystal's electronic permittivity, and is half way between at 0.4 Å. Where a band edge is made of d levels whose shell isn't full, DD-RSH-CAM's gap can be far too wide: by 1 to 3 eV in the monoxides from MnO to NiO (Liu et al., 2020, J. Phys.: Condens. Matter 32, 015502). In our tests it is 0.7 eV too wide in TiO₂, whose shell is empty, and in LiCoO₂, whose cobalt has no moment, it is 6.5 eV where HSE06 gives 4.2.", "A carrier is widely spread in the hybrid. In so small a cell its exchange with itself and the size correction then make its level too deep, so that isn't settled.", "As the Fermi level rises through the gap, the defect's charge seems to go from +1 to 0, then −1, then −2, then −3, then −4. (+1/0) isn't settled, and came out 0.11 eV above the valence-band top and 1.10 eV below the conduction-band bottom. (0/−1) lies 0.70 eV above the valence-band top and 0.52 eV below the conduction-band bottom. (−1/−2) lies 0.98 eV above the valence-band top and 0.24 eV below the conduction-band bottom. (−2/−3) lies 1.06 eV above the valence-band top and 0.16 eV below the conduction-band bottom. (−3/−4) lies 1.20 eV above the valence-band top and 0.02 eV below the conduction-band bottom.", "Counting from the valence-band top, the study from r²SCAN's energies, in HSE06's gap of 1.4 eV, has (0/−1) at 0.78 eV; (−1/−2) at 1.09 eV; (−2/−3) at 1.17 eV; (−3/−4) at 1.35 eV. That puts (0/−1) 0.63 eV, (−1/−2) 0.31 eV, (−2/−3) 0.23 eV and (−3/−4) 0.05 eV below HSE06's conduction-band bottom.", "At a charge of 0, it has 1 Pt at 2.03 Å, 2 Zr at 2.07 Å and 1 Ga at 2.21 Å, where Sb had 4 Pt at 2.74 Å and 6 Zr at 3.15 to 3.21 Å (of which 4 Zr are now 3.83 to 5.21 Å away and 3 Pt are now 3.59 to 4.88 Å away), and lies 2.4 Å off the site. At a charge of −1, with one unpaired electron and 52% of the atoms' spin on three Zr and one Pt, it has 1 Pt at 2.03 Å, 2 Zr at 2.06 to 2.09 Å and 1 Ga at 2.21 Å, where Sb had 4 Pt at 2.74 Å and 6 Zr at 3.15 to 3.21 Å (of which 4 Zr are now 3.73 to 5.18 Å away and 3 Pt are now 3.60 to 4.86 Å away), and lies 2.3 Å off the site. At a charge of +1, with one unpaired electron and 50% of the atoms' spin on six Zr, one Pt and one N, it has 1 Pt at 2.03 Å, 2 Zr at 2.08 Å and 1 Ga at 2.18 Å, where Sb had 4 Pt at 2.74 Å and 6 Zr at 3.15 to 3.21 Å (of which 4 Zr are now 3.86 to 5.23 Å away and 3 Pt are now 3.62 to 4.92 Å away), and lies 2.4 Å off the site. At a charge of −2, it has 1 Pt at 2.03 Å, 2 Zr at 2.06 to 2.09 Å and 1 Ga at 2.22 Å, where Sb had 4 Pt at 2.74 Å and 6 Zr at 3.15 to 3.21 Å (of which 4 Zr are now 3.62 to 5.15 Å away and 3 Pt are now 3.59 to 4.85 Å away), and lies 2.3 Å off the site. At a charge of −3, with one unpaired electron and 63% of the atoms' spin on five Zr and one Pt, it has 3 Zr at 2.06 to 2.20 Å and 1 Pt at 2.28 Å, where Sb had 4 Pt at 2.74 Å and 6 Zr at 3.15 to 3.21 Å (of which 3 Zr are now 3.92 to 4.55 Å away and 3 Pt are now 3.17 to 4.33 Å away), and lies 1.7 Å off the site, and one Zr atom has moved 1.0 Å towards the defect's site.", "At a charge of +1 a carrier has a wide orbital, which in so small a cell gains up to 0.11 eV too much by exchange with itself, so it may be bound that much less.", "That near the conduction-band bottom, and at so high a charge, (−1/−2), (−2/−3) and (−3/−4) may not lie in the gap at all, given the error of the correction for the cell's size.", "At a charge of 0, −1, +1 and −2 it has moved so far that it is really an interstitial beside a vacancy. An electron that might trap itself beside it wasn't sought. Only the nearest neighbours are listed, so longer bonds may be left out.", "The charges −2 and −3 are stable by 0.07 eV at most, which is within this method's error, so they may not all be stable."], "on_the_method": {"known_error": "This sort of defect wasn't checked systematically, but donors' levels deeper than 0.1 eV were 0.4 eV from measured ones on average, and anion vacancies' 0.2 eV."}}, "run_times": {"this_property": ["Our DFT code, r²SCAN DFPT permittivity and Born charges with their ground state (12 atoms, 5×5×5 k-mesh, further k-points of its own for the field's response): 22 s on 16 vCPUs (AMD EPYC).", "Our DFT code, RPA@r²SCAN dielectric matrix at one q-point with its ground state (12 atoms, 4 k-points, 1,038 empty bands, 150 eV screening cutoff): 48 s on 16 vCPUs (Intel Xeon).", "Our DFT code, DD-RSH-CAM single point (12 atoms, 75 k-points): 42 s on 16 vCPUs (AMD EPYC).", "Our DFT code, DD-RSH-CAM's screened stand-in single point with band energies (12 atoms, 75 k-points, bands at 2 k-points): 76 s on 16 vCPUs (AMD EPYC).", "Our DFT code, r²SCAN single point (12 atoms, 36 k-points): 10 s on 4 vCPUs (AMD EPYC).", "Our DFT code, HSE06 single point with band energies (12 atoms, 75 k-points, bands at 2 k-points): 2.3 min on 16 vCPUs (AMD EPYC).", "Our DFT code, r²SCAN single point with band energies (12 atoms, 75 k-points, bands at 4 k-points): 13 s on 4 vCPUs (AMD EPYC).", "Our DFT code, r²SCAN DFPT Γ-point phonons, permittivity and Born charges with their ground state (12 atoms, 5×5×5 k-mesh, further k-points of its own for the field's response): 69 s on 16 vCPUs (AMD EPYC).", "pydefect, finite-size charge corrections, 43 runs: 1 to 3 s each on 4 vCPUs, summing to 96 s.", "Its runs, timed or not, include those on the perfect crystal, and the semilocal search for the defect's structures."]}}